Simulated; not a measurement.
{"formula": "Rb2PbTe2", "space_group": "P2_1/c", "property": "Bader charges", "method": {"name": "r²SCAN+rVV10, with Bader's analysis of the density", "program": "our DFT code", "known_error": "In our tests on over 100 crystals, our DFT code's and VASP's mean charges of an element differed by 0.01 e in the median, and by about 0.3 e at most, in perchlorates, where our DFT code's match a calculation with all the electrons."}, "notes": ["Sites are numbered by element in the order of the structure's list, and are given only where an element's atoms differ by 0.05 e or more.", "A Bader charge is not an oxidation state: in a salt it's usually smaller, and in an alloy it also counts how the atoms share the space.", "Our own script averages the atoms' charges, and gives any maximum of the density on a bond between two like atoms of a non-metal or metalloid to those atoms.", "The values leave out spin–orbit coupling.", "The remaining notes are on the crystal's structure and ground state.", "Without spin–orbit coupling, the gap in r²SCAN+rVV10 of a compound of Pb, Bi or Po can be far wider than the real one, as it is in PbTe and Bi₂Te₃.", "With spin–orbit coupling a gap in r²SCAN+rVV10 is usually too narrow, so it needn't be nearer the real one than the gap without."], "caution": "The crystal's structure or ground state is in some doubt; see the notes after the results.", "values": {"mean_charges_e": {"Rb": 0.79, "Pb": 0.55, "Te": -1.06}, "charges_of_unlike_sites_e": {"Te1": -1.16, "Te2": -0.97}, "mean_basin_volumes_Å3": {"Rb": 32.2, "Pb": 34.1, "Te": 60.2}}, "structure": {"cell": {"a": 10.53, "b": 9.321, "c": 9.301, "beta": 99.3}, "sites": [["Rb", "4e", 0.0695, 0.2215, 0.0235], ["Rb", "4e", 0.3305, 0.6883, 0.9799], ["Pb", "4e", 0.3703, 0.1125, 0.8594], ["Te", "4e", 0.1333, 0.5486, 0.2417], ["Te", "4e", 0.4037, 0.0662, 0.203]], "relaxed_in": "r²SCAN+rVV10", "starting_structure": "a calculated one from the Alexandria database"}, "ground_state": {"method": "r²SCAN+rVV10", "program": "our DFT code", "energy_above_hull_meV_per_atom": 31, "magnetic_order": "none"}, "notes_on_the_results": {"notes": ["The basins leave out 3% of the cell, where the density is under 0.001 electrons per bohr³.", "The remaining notes are on the crystal's structure and ground state.", "Another structure of this formula, one built by analogy with a form of K₂PbTe₂, in space group Cmc2_1, lies 14 meV per atom below the crystal."]}, "run_times": {"this_property": ["Our DFT code, r²SCAN+rVV10 single point with Bader charges (20 atoms, 54 k-points): 46 s on 16 vCPUs (Intel Xeon)."]}}